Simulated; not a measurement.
{"formula": "Ba3Ag2In4", "space_group": "C2/m", "property": "Bader charges", "method": {"name": "r²SCAN, with Bader's analysis of the density", "program": "our DFT code", "known_error": "In our tests on over 100 crystals, our DFT code's and VASP's mean charges of an element differed by 0.01 e in the median, and by about 0.3 e at most, in perchlorates, where our DFT code's match a calculation with all the electrons."}, "notes": ["Sites are numbered by element in the order of the structure's list, and are given only where an element's atoms differ by 0.05 e or more.", "A Bader charge is not an oxidation state: in a salt it's usually smaller, and in an alloy it also counts how the atoms share the space.", "Our own script averages the atoms' charges, and gives any maximum of the density on a bond between two like atoms of a non-metal or metalloid to those atoms.", "Electrons between the atoms, as in an electride, count as an atom's unless the density has a maximum there."], "structure": {"cell": {"a": 11.621, "b": 5.145, "c": 9.983, "beta": 102.14}, "sites": [["Ba", "2a", 0, 0, 0], ["Ba", "4i", 0.3852, 0, 0.3041], ["Ag", "4i", 0.3171, 0, 0.6608], ["In", "4i", 0.115, 0, 0.4267], ["In", "4i", 0.2833, 0, 0.9284]], "relaxed_in": "r²SCAN", "starting_structure": "a calculated one from the Alexandria database"}, "values": {"mean_charges_e": {"Ba": 1.19, "Ag": -0.73, "In": -0.53}, "charges_of_unlike_sites_e": {"Ba1": 1.16, "Ba2": 1.21, "In1": -0.34, "In2": -0.72}, "mean_basin_volumes_Å3": {"Ba": 30.6, "Ag": 29.1, "In": 35.5}}, "ground_state": {"method": "r²SCAN", "program": "our DFT code", "energy_above_hull_meV_per_atom": 88, "magnetic_order": "none"}, "notes_on_the_results": {"notes": ["The remaining notes are on the crystal's structure and ground state.", "Another structure of this formula, one from Alexandria in space group C2/m too but with its atoms arranged differently, lies 47 meV per atom below the crystal."]}, "run_times": {"this_property": ["Our DFT code, r²SCAN single point with Bader charges (9 atoms, 300 k-points): 28 s on 16 vCPUs (Intel Xeon)."]}}